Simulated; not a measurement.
{"formula": "Na3PO4", "space_group": "Pmn2_1", "property": "relaxed structure and formation energy", "method": {"name": "r²SCAN", "program": "dft", "known_error": "On oxides and halides in our tests, it missed measured formation enthalpies by 0.07 eV per atom and volumes by 1% on average. Its competing phases and elements may have used any of our builds. Put on one zero, their energies agreed within 0.13 meV per atom in nine of ten, but about one magnetic run in fifty ended in another state."}, "notes": ["A learned potential took the relaxation's first steps, and DFT finished it. No distortion of lower symmetry was looked for, except any that an order of spins or orbitals brings, so the crystal may be unstable against one.", "The hull is built from a list of measured and predicted phases of these elements, in the same method. Most of those were relaxed by a learned potential and then loosely by DFT, which in a few left the potential's cell as it was.", "A label such as Na1 counts that element's sites, in the structure's order.", "The formation energy is relative to bcc Na, black P (measured enthalpies usually start from red P or else from white P, which lies higher) and O₂ molecules.", "The relaxed crystal is itself among the listed phases, one from the Materials Project.", "The gap in r²SCAN is typically 20 to 30% too narrow, by our tests."], "structure": {"cell": {"a": 6.812, "b": 5.873, "c": 5.418}, "sites": [["Na", "2a", 0, 0.1462, 0], ["Na", "4b", 0.2439, 0.3218, 0.4973], ["P", "2a", 0, 0.8186, 0.4886], ["O", "2a", 0, 0.0692, 0.5781], ["O", "2a", 0, 0.812, 0.2038], ["O", "4b", 0.1868, 0.6956, 0.5843]], "relaxed_in": "r²SCAN", "before_relaxation": {"source": "a calculated one from the Materials Project", "space_group": "Pmn2_1", "cell": {"a": 6.791, "b": 5.854, "c": 5.395}, "sites": [["Na", "2a", 0, 0.1488, 0], ["Na", "4b", 0.2433, 0.3207, 0.4979], ["P", "2a", 0, 0.8182, 0.4888], ["O", "2a", 0, 0.0685, 0.5801], ["O", "2a", 0, 0.8135, 0.2035], ["O", "4b", 0.187, 0.6944, 0.5842]]}}, "values": {"formation_energy_eV_per_atom": -2.358, "energy_above_hull_meV_per_atom": 13, "cohesive_energy_eV_per_atom": 4.6, "band_gap_eV": 4.62, "gap_is_direct": false, "least_direct_gap_eV": 4.64, "density_g_per_cm3": 2.51, "volume_Å3_per_atom": 13.55, "magnetic_order": "none", "dimensions_of_bonding": 3, "is_polar": true, "nearest_neighbours_Å": {"P–O": 1.54, "Na–O": 2.22}, "neighbours": {"Na1": "4 O (1 at 2.25, 1 at 2.33 and 2 at 2.37 Å) [NaO₄ tetrahedron, angles 104 to 128°; 1 more O at 3.17 Å]", "Na2": "4 O at 2.22 to 2.29 Å [NaO₄ tetrahedron, angles 104 to 118°]", "P": "4 O (1 at 1.54 and 3 at 1.55 Å)", "O1": "1 P at 1.55 Å and 3 Na (2 at 2.27 and 1 at 2.33 Å)", "O2": "1 P at 1.54 Å and 3 Na (2 at 2.22 and 1 at 2.25 Å)", "O3": "1 P at 1.55 Å and 3 Na (1 at 2.28, 1 at 2.29 and 1 at 2.37 Å)"}, "shortest_distances_of_other_pairs_Å": {"Na–Na": 3.26}, "lowest_mixture_of_other_formulas": [{"formula": "Na4P2O7", "space_group": "P2_12_12_1", "share_of_atoms": 0.812, "formation_energy_eV_per_atom": -2.422, "structure_is_from": "the Materials Project"}, {"formula": "Na2O", "space_group": "Fm-3m", "share_of_atoms": 0.188, "formation_energy_eV_per_atom": -1.356, "structure_is_from": "the Materials Project"}], "energy_above_that_mixture_meV_per_atom": -136}, "measured": ["Measured on Na3PO4 (P-421c): cohesive energy 3550.7 kJ/mol (enthalpy of atomisation at 298.15 K).", "Measured on Na3PO4 (P-421c): cohesive energy 3550.7 kJ/mol, or 4.6 eV per atom (enthalpy of atomisation at 298 K).", "Measured on Na3PO4 (P-421c): formation enthalpy -1920 kJ/mol (298 K).", "Measured on Na3PO4 (tetragonal, P-421c): formation enthalpy -1917 kJ/mol (298 K)."], "notes_on_the_results": {"notes": ["Through its 4 O, each Na shares corners with 8 Na (Na–O–Na 91 to 104°) and 4 P. Through its 4 O, P shares corners with 12 Na.", "The crystal lies 13 meV per atom above another structure of this formula, one from the Materials Project in space group P-42_1c. That structure has a formation energy of −2.371 eV per atom and 12.2 Å³ per atom, and is listed with 64 atoms in its primitive cell. On its own mesh of k-points, that structure's gap is 5.1 eV in r²SCAN. The Materials Project or the COD lists a sample in that space group.", "No moments survive from a start with parallel spins.", "The band gap is indirect, from the zone-boundary point k = (0, 0.5, 0) to Γ. The least direct gap lies at Γ. Here k is in the reciprocal axes of the conventional cell."]}, "run_times": {"relaxation_and_ground_state": ["The learned potential PET-MAD, first guess at the structure, which DFT may not use (16 atoms): 10 s on 4 vCPUs (AMD EPYC).", "r²SCAN single point, 2 runs (16 atoms): 17 s (48 k-points, spin-polarised) and 30 s (200 k-points) on 4 vCPUs (Intel Xeon).", "r²SCAN relaxation (16 atoms, 48 k-points, 6 steps): 22 s on 4 vCPUs (Intel Xeon).", "r²SCAN single point with band energies (16 atoms, 48 k-points, bands at 72 k-points): 12 s on 16 vCPUs (Intel Xeon).", "r²SCAN single point with band energies (16 atoms, 48 k-points, bands at 15 k-points): 15 s on 4 vCPUs (Intel Xeon).", "Together these used 9.5 vCPU-minutes."]}}